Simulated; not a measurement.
{"formula": "MgAl4VO8", "space_group": "R3m", "property": "magnetocrystalline anisotropy and orbital moments", "method": {"name": "r²SCAN with spin–orbit coupling, in the projected form, by second variation", "program": "dft", "known_error": "On insulators with first-row d³ or high-spin d⁵ ions in our tests, it missed the measured anisotropy by up to 0.35 meV per magnetic atom. On eight of those in the DFT code, second variation missed by up to 0.13 meV, which was half of that crystal's measured value, and gave the wrong sign for one with a tiny anisotropy. r²SCAN has no unique form for spins that can tilt. On 60 random magnets with small cells, in the DFT code but with older PAW data and coarser k-meshes, the spin–orbit part in its multicollinear form, which we trust less, differed from the projected form's by a median of 21%, and had the other sign for 6. In the projected form, second variation came within 10% of self-consistent runs for 56 of the 58 of those that had both."}, "notes": ["Spin–orbit coupling is added to the collinear state by second variation. In r²SCAN the spin moments within atomic spheres are V ±2.14 μB. This calculation leaves out the U, so its moments and gap differ from the ground state's. Without spin–orbit coupling, and on a rough k-mesh, the gap is about 1.0 eV.", "The anisotropy is for 0 K, and includes the dipolar energy. We haven't tested the orbital moments against measurements.", "The remaining notes are on the crystal's structure and ground state.", "In our tests on oxides, the gap in r²SCAN with a U missed measured ones by 0.5 eV on average, and was about as often too wide as too narrow.", "r²SCAN+U can choose the wrong magnetic order, or give one to a crystal that really has none."], "caution": "Some of these results are doubtful; see the notes after them.", "values": {"anisotropy_constant_MJ_per_m3": -0.063, "anisotropy_energy_meV_per_magnetic_atom": -0.052, "easy_plane_at_right_angles_to": "c", "direction_is_clear_of_the_known_error": false, "orbital_moments_μB": {"spins along c": {"V": -0.019}, "spins along a": {"V": -0.021}}}, "structure": {"cell": {"a": 5.707, "c": 14.285}, "sites": [["Mg", "3a", 0, 0, 0], ["Al", "3a", 0, 0, 0.2418], ["Al", "9b", 0.171, 0.829, 0.4548], ["V", "3a", 0, 0, 0.623], ["O", "3a", 0, 0, 0.3754], ["O", "3a", 0, 0, 0.8624], ["O", "9b", 0.1544, 0.8456, 0.7189], ["O", "9b", 0.1708, 0.8292, 0.1948]], "relaxed_in": "r²SCAN+U (U = 1 eV on V)", "starting_structure": "a calculated one from the Alexandria database"}, "ground_state": {"method": "r²SCAN+U", "program": "dft", "energy_above_hull_meV_per_atom": 70, "magnetic_order": "antiferromagnetic"}, "notes_on_the_results": {"notes": ["In the calculated order, spins are parallel out to 5.71 Å, and opposed in all of the V–V pairs at 5.79 Å and in all at 8.13 Å. The real crystal's pattern can be another.", "The spins come out lying in the plane at right angles to c. Along c they cost 0.052 meV per magnetic atom more, so K = −0.063 MJ/m³. In our tests on insulators semilocal functionals have missed by as much as this K, so which direction is easiest is in some doubt.", "In meV per magnetic atom, the energy along a less that along c is made of −0.0346 from spin–orbit coupling in second variation and −0.0179 from the dipolar fields between the atoms (without a sample's shape). Half the change in each element's spin–orbit energy is Mg +0.0000, Al +0.0002, V −0.0342, O −0.0007. That splits what two elements cause together equally between them, and would add up to the first part if second order were exact.", "Orbital moments are means over a site's atoms, projected on orthogonalised (Löwdin) atomic orbitals, in second variation, and positive where parallel to the atom's spin.", "The dipolar part is summed over the spin density of the run without spin–orbit coupling. It leaves out each atom's field on itself, taking an atom to be all the points that lie nearest to it. With touching spheres as the atoms, it would be −0.0268 meV per magnetic atom, in place of −0.0179.", "In its projected form, r²SCAN sees the spin density only along the direction that is being tested, so a tilt of the spins away from that direction has no exchange field.", "The finest k-mesh has 256 points, with a smearing of 0.05 eV. The directions are compared by their free energies at that smearing. The PAW data and the cutoff, of 594 eV, are the defaults of the DFT code.", "The remaining notes are on the crystal's structure and ground state.", "The lowest calculated mixture of competing phases rests on the fitted energy of V, with which that metal's compounds are usually off by 0.1 eV for each of its atoms, and seldom by over 0.3. Alloys and other metal-rich compounds of V are left out in r²SCAN+U, and one of them might lower the mixture."]}, "run_times": {"this_property": ["r²SCAN single point (28 atoms, 32 k-points, spin-polarised): 33 s on 4 vCPUs (Intel Xeon).", "NumPy and SciPy, dipolar sum over the spin density: 35 s on 4 vCPUs (Intel Xeon).", "r²SCAN single point with force-theorem magnetic anisotropy, continued from the converged state, 2 runs (28 atoms, 32 k-points, spin-polarised): 88 s and 4.2 min (256-point k-mesh for the non-self-consistent bands) on 4 vCPUs (Intel Xeon).", "Together these used 27 vCPU-minutes."]}}